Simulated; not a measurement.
{"formula": "Cs6InS4", "space_group": "P6_3mc", "property": "orbital make-up of the electronic states", "method": {"name": "r²SCAN+rVV10, with Löwdin's projections of the states", "program": "our DFT code", "known_error": "In our tests on 61 crystals, our DFT code and VASP agreed within 0.05 eV on a centre and 1 point on a share nine times in ten, but another choice of orbitals often changes a share by 10 to 60% of itself, and typically moves a centre by 0.1 eV, or by 0.3 for an early metal's d and 0.7 for a metal's p."}, "notes": ["Our DFT code projects the states on free atoms' orbitals, made orthogonal by Löwdin's method, and our own script averages over energy, so counts and shares are approximate.", "A shell's centre is the mean energy of the middle 80% of its filled states, over all its element's atoms, and its marks are the means around their 10% and 90% points. Its count includes its share of the bonds, so a formally empty shell has one too.", "Energies are from the valence-band top, and states are counted down to −17 eV. A shell may have gaps between its marks, so its centre is a mean and needn't be a level. Weight in a distant band can pull a mark far out, and the centre too.", "The shares of the highest filled and the lowest empty state are means over any states that are degenerate with them. Those within 0.3 eV can differ, since a flatter band nearby can outweigh that state.", "The empty d shell of Cs isn't projected on, so the other atoms' shares take in part of that weight.", "These states are calculated without spin–orbit coupling, which would split Cs 5p and In 5p.", "The remaining notes are on the crystal's structure and ground state.", "r²SCAN+rVV10 can choose the wrong magnetic order, or give one to a crystal that really has none."], "caution": "Some of these results are doubtful; see the notes after them.", "structure": {"cell": {"a": 10.921, "c": 8.239}, "sites": [["Cs", "6c", 0.1366, 0.8634, 0], ["Cs", "6c", 0.47, 0.53, 0.3034], ["In", "2b", "1/3", "2/3", 0.6983], ["S", "2b", "1/3", "2/3", 0.0033], ["S", "6c", 0.2079, 0.7921, 0.6026]], "relaxed_in": "r²SCAN+rVV10", "starting_structure": "a calculated one from the Alexandria database"}, "values": {"filled_shells": {"Cs 5p": {"electrons_per_atom": 5.9, "centre_eV": -10.79, "lower_mark_eV": -11.3, "upper_mark_eV": -10.5}, "In 5s": {"electrons_per_atom": 1.0, "centre_eV": -8.08, "lower_mark_eV": -14.1, "upper_mark_eV": -6.7}, "In 5p": {"electrons_per_atom": 1.7, "centre_eV": null, "lower_mark_eV": null, "upper_mark_eV": -4.2}, "S 3p": {"electrons_per_atom": 5.2, "centre_eV": -3.48, "lower_mark_eV": -5.1, "upper_mark_eV": -3.0}}, "shares_within_0.3_eV_of_the_valence_band_top_percent": {"S 3p": 6, "In 5s": 1, "In 5p": 1, "the rest": 93}, "shares_within_0.3_eV_of_the_conduction_band_bottom_percent": {"S 3p": 14, "In 5s": 14, "In 5p": 1, "the rest": 72}, "shares_of_the_highest_filled_state_percent": {"S 3p": 6, "In 5p": 1, "In 5s": 1, "the rest": 93}, "shares_of_the_lowest_empty_state_percent": {"S 3p": 13, "In 5s": 11, "In 5p": 1, "the rest": 76}}, "ground_state": {"method": "r²SCAN+rVV10", "program": "our DFT code", "energy_above_hull_meV_per_atom": 30, "magnetic_order": "antiferromagnetic"}, "notes_on_the_results": {"notes": ["Part of In 5p lies far down, among the s bands, which pull its lower mark down to −13.5 eV, and can pull its centre too, which comes out at −7.52 eV, so neither is given as a value.", "The highest energy at which Cs 5p holds most of the states is −10.33 eV, and the next band begins 3.50 eV above that.", "The rest of the states lies in shells that aren't named, such as most elements' outer s, or in no orbital, as between the atoms. At the valence-band top and conduction-band bottom it is so large that the named shells are a poor description. Most metals' empty p shells aren't projected on, so their neighbours' counts and shares take in part of that weight.", "The remaining notes are on the crystal's structure and ground state.", "Each spin is spread over several atoms or lies between them. The spin density's absolute value adds up to 0.77 μB per formula unit, and the moments within atomic spheres, without their signs, to 0.03. The state that counts as parallel spins has a net moment of 0.86 μB per formula unit."]}, "run_times": {"this_property": ["Our DFT code, r²SCAN+rVV10 single point with density of states (44 atoms, 36 k-points, 105-point k-mesh for the density of states, spin-polarised): 11 min on 16 vCPUs (Intel Xeon)."]}}